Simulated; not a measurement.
{"formula": "BaCu3GaS4", "space_group": "P3_221", "property": "spin–orbit splittings at the band edges", "method": {"name": "r²SCAN with spin–orbit coupling", "program": "dft", "known_error": "In our tests on 11 semiconductors with no atom heavier than tellurium, r²SCAN's split-off energies were typically 5% under the measured ones (in Carrier and Wei, arXiv:cond-mat/0403409), while its gaps are usually too narrow, and its spin splittings have had only one test against measurement (Sakano et al., arXiv:1205.3005)."}, "notes": ["The bands, and so the gap, were made self-consistent with spin–orbit coupling, with no atom moved.", "The remaining notes are on the crystal's structure and ground state.", "r²SCAN puts Cu's and Ag's filled d levels too high, so such a compound's gap is typically 0.6 to 1.1 eV too narrow, and can close."], "structure": {"cell": {"a": 6.316, "c": 15.539}, "sites": [["Ba", "3a", 0.4603, 0, "2/3"], ["Cu", "3b", 0.7879, 0, "1/6"], ["Cu", "6c", 0.0693, 0.4518, 0.5833], ["Ga", "3b", 0.2813, 0, "1/6"], ["S", "6c", 0.0393, 0.5387, 0.9441], ["S", "6c", 0.1137, 0.7904, 0.5017]], "relaxed_in": "r²SCAN", "starting_structure": "a calculated one from the Open Quantum Materials Database"}, "values": {"r²SCAN_gap_without_the_coupling_eV": 1.48, "r²SCAN_gap_with_the_coupling_eV": 1.47, "valence_top_at": "Γ", "conduction_bottom_at": "Γ", "valence_spin_splitting_meV": 0, "valence_spin_splitting_coefficient_α_eV_Å": 0.07, "conduction_spin_splitting_meV": 0, "conduction_spin_splitting_coefficient_α_eV_Å": "under 0.05"}, "measured": ["Measured: band gap 2.2 eV (UV-vis diffuse reflectance)."], "ground_state": {"method": "r²SCAN", "program": "dft", "energy_above_hull_meV_per_atom": 8, "magnetic_order": "none"}, "notes_on_the_results": {"notes": ["Without the coupling, the valence edge at Γ has three levels within 64 meV. With it, the second pair of levels there lies 20 meV lower than the first, and the third 79 meV lower. The closest fit to one threefold level has a split-off energy of 34 meV. That doesn't count as a value, since unrelated levels can fit so small an energy by chance.", "Without the coupling, the conduction edge isn't a threefold level that lies clear of the other bands, so it gets no split-off energy.", "Spins at the valence edge: the band's two branches lie within 1 meV of each other. Near Γ they part by 2αk, with a linear coefficient α of 0.07 eV Å along [0 0 1] and next to nothing across it. The spins keep mostly to one axis, along [0 0 1]. Their component along it makes up 100% of their squared length, with each direction of k weighted by its splitting squared. But the spin–orbit field that splits the branches keeps less to one axis than the spins do, since they follow it more fully along some axes than along others. The field's share, which is the largest α² over the sum of α² along α's three principal axes, is 95%, and counts as the overall share. Rashba's pattern makes up 0% of the spins' squared length, with the same weights.", "Spins at the conduction edge: the band's two branches lie within 1 meV of each other. Near Γ they have no splitting that is linear in k, or one with a coefficient under 0.05 eV Å. The fit gives about 0.007, which is too small to be resolved here."]}, "run_times": {"this_property": ["r²SCAN+SOC single point with band energies (27 atoms, 36 k-points, with a search for the band edges over many further k-points): 2.2 min on 16 vCPUs (AMD EPYC)."]}}